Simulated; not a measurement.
{"formula": "Ba(OH)I", "space_group": "Pnma", "property": "point defect", "of": {"defect": "I on O's site"}, "method": {"name": "HSE06 supercell at one k-point, with the atoms held where r²SCAN+rVV10 left them after a search in PBEsol, and corrected for its size", "program": "VASP 6.6.1, with our DFT code for the band gap and the permittivities, and pydefect 0.10.1 for the correction", "known_error": "This sort of defect wasn't checked systematically, but donors' levels deeper than 0.1 eV were 0.3 eV from measured ones on average, and anion vacancies' 0.5 eV; it binds localised holes less deeply than our study in r²SCAN, by up to 2 eV in the widest gaps."}, "notes": ["Charges from +1 to −3 were calculated, in a supercell of 64 atoms whose images lie 12.0 Å apart. There, at one mean-value k-point, away from Γ, VASP relaxed 20 defect structures with PBEsol, and then, with r²SCAN+rVV10, the best at each charge that the defect held. A relaxation stops, often at its first step in the second functional, once it is predicted to gain under 4 meV more in the first or 8 meV in the second, and that gain is counted. One that runs out of steps may have up to 50 meV left. The size correction (after Kumagai and Oba) uses a static permittivity of 7.2 to 9.9 by axis.", "Only the nearest neighbours are listed, so longer bonds may be left out.", "The remaining notes are on the crystal's structure and ground state.", "The gap in r²SCAN+rVV10 is typically 20 to 30% too narrow, by our tests.", "With spin–orbit coupling a gap in r²SCAN+rVV10 is usually too narrow, so it needn't be nearer the real one than the gap without."], "caution": "Some of these results are doubtful; see the notes after them.", "structure": {"cell": {"a": 7.981, "b": 4.481, "c": 11.002}, "sites": [["Ba", "4c", 0.1884, 0.25, 0.0813], ["O", "4c", 0.3676, 0.25, 0.4646], ["H", "4c", 0.285, 0.25, 0.4005], ["I", "4c", 0.4695, 0.25, 0.8195]], "relaxed_in": "r²SCAN+rVV10", "starting_structure": "a calculated one from the Materials Project"}, "values": {"host_band_gap_eV": 5.27, "stable_charges": [1, -1], "transition_levels": [{"charges": "+1/-1", "above_valence_band_eV": 2.73, "below_conduction_band_eV": 2.55}]}, "ground_state": {"method": "r²SCAN+rVV10", "program": "our DFT code", "energy_above_hull_meV_per_atom": 0, "magnetic_order": "none"}, "notes_on_the_results": {"notes": ["VASP then ran HSE06 on five of the defect's structures and on the perfect cell, with the atoms held. Those are the states that were stable in r²SCAN or might become so, and the hybrid hasn't tested any other charge. The valence-band top is the perfect cell's highest level, moved by r²SCAN's step from its k-point to the true top, and the gap of 5.3 eV is HSE06's by our DFT code. These values leave out spin–orbit coupling, which narrows the ground state's gap by 0.28 eV.", "As the Fermi level rises through the gap, the defect's charge goes from +1 to −1. (+1/−1) lies 2.73 eV above the valence-band top and 2.55 eV below the conduction-band bottom. It takes more than one electron at once (negative U), and there the charge 0 lies 0.30 eV higher.", "Counting from the valence-band top, the study from r²SCAN+rVV10's energies, in the same gap, has (+1/0) unsettled at 2.57 eV; (0/−1) at 2.80 eV. That study's energy at a charge of 0 isn't plain r²SCAN's, whose self-interaction tends to spread a carrier. The trapped hole's energy is taken from its orbital, as calculated in the same structure without that carrier.", "At a charge of +1, it has 1 H at 1.94 Å, where O had 1 H at 0.97 Å, and lies 0.8 Å off the site, and one H atom has moved 1.9 Å away from the defect's site. At a charge of −1, it has 4 Ba at 3.28 to 3.48 Å, 2 O at 3.65 Å, 4 I at 3.66 to 3.90 Å and 1 H at 3.90 Å, where O had 1 H at 0.97 Å, 3 Ba at 2.62 Å, 2 O at 3.18 Å and 4 I at 3.85 to 4.06 Å, and lies 0.9 Å off the site, and one H atom has moved 3.8 Å away from the defect's site.", "With self-interaction taken out, the study in r²SCAN traps a hole 2.80 eV from the valence-band top, at a charge of 0. Methods can differ by half an eV or more on such a carrier, even on one structure.", "At a charge of −1 at least one starting structure didn't settle, or rearranged the whole cell, and is left out.", "HSE06 often makes so wide a gap too narrow, by a few tenths of an eV or, in the widest, by over 2 eV, so levels may lie further from one edge or both than is given, and one just inside the true gap may be missed."]}, "run_times": {"this_property": ["Our DFT code, r²SCAN single point, 2 runs (16 atoms): 10 s (30 k-points) and 23 s (108 k-points) on 4 vCPUs (AMD EPYC).", "Our DFT code, r²SCAN single point with band energies (16 atoms, 30 k-points, bands at 66 k-points): 23 s on 16 vCPUs (Intel Xeon).", "Our DFT code, r²SCAN single point with band energies, 2 runs (16 atoms, 30 k-points): 13 s (bands at 6 k-points) and 14 s (bands at 9 k-points) on 4 vCPUs (AMD EPYC).", "Our DFT code, HSE06 single point with band energies (16 atoms, 20 k-points, bands at 2 k-points): 66 s on 16 vCPUs (AMD EPYC).", "Our DFT code, r²SCAN single point with band energies (16 atoms, 72 k-points, bands at 4 k-points): 18 s on 4 vCPUs (Intel Xeon).", "Our DFT code, r²SCAN DFPT Γ-point phonons, permittivity and Born charges with their ground state (16 atoms, 30 k-points, further k-points of its own for the field's response): 44 s on 16 vCPUs (AMD EPYC).", "pydefect, finite-size charge corrections, 29 runs: 2 to 3 s each on 4 vCPUs, summing to 77 s.", "Its runs, timed or not, include those on the perfect crystal, and the semilocal search for the defect's structures."]}}